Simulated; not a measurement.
{"formula": "Li3RhF6", "space_group": "R-3", "property": "spin–orbit splittings at the band edges", "method": {"name": "r²SCAN with spin–orbit coupling", "program": "dft", "known_error": "In our tests on 11 semiconductors with no atom heavier than tellurium, r²SCAN's split-off energies were typically 5% under the measured ones (in Carrier and Wei, arXiv:cond-mat/0403409), while its gaps are usually too narrow, and its spin splittings have had only one test against measurement (Sakano et al., arXiv:1205.3005)."}, "notes": ["The bands, and so the gap, were made self-consistent with spin–orbit coupling, with no atom moved.", "The crystal has an inversion, which with time reversal keeps every level twofold, so no band's spins are split.", "Coordinates of k are in the reciprocal axes of the conventional cell.", "The remaining notes are on the crystal's structure and ground state.", "In our tests on compounds of Rh, Ir, Pd, Pt or Au with oxygen or a halogen, the gap in r²SCAN was typically 30 to 50% narrower than HSE06's, which may itself be too wide."], "values": {"r²SCAN_gap_without_the_coupling_eV": 2.77, "r²SCAN_gap_with_the_coupling_eV": 2.68, "valence_top_at": "zone-boundary point k = (0, 1, 0.5)", "conduction_bottom_at": "Γ", "valence_spin_splitting_meV": 0, "valence_spin_splitting_coefficient_α_eV_Å": 0, "conduction_spin_splitting_meV": 0, "conduction_spin_splitting_coefficient_α_eV_Å": 0}, "structure": {"cell": {"a": 8.499, "c": 10.069}, "sites": [["Li", "18f", 0.0389, 0.2652, 0.2102], ["Rh", "3a", 0, 0, 0], ["Rh", "3b", 0, 0, 0.5], ["F", "18f", 0.0191, 0.187, 0.8742], ["F", "18f", 0.0162, 0.2052, 0.3959]], "relaxed_in": "r²SCAN", "starting_structure": "a calculated one from the Alexandria database"}, "ground_state": {"method": "r²SCAN", "program": "dft", "energy_above_hull_meV_per_atom": 18, "magnetic_order": "none"}, "notes_on_the_results": {"notes": ["Without the coupling, neither edge is a threefold level that lies clear of the other bands, so no split-off energy is given.", "The remaining notes are on the crystal's structure and ground state.", "The crystal lies 18 meV per atom above another structure of this formula, one built by analogy with a form of Li₃ScF₆, in space group P-3c1."]}, "run_times": {"this_property": ["r²SCAN+SOC single point with band energies (20 atoms, 54 k-points, with a search for the band edges over many further k-points): 7 s on 16 vCPUs (AMD EPYC)."]}}